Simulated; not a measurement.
{"formula": "Ca2Pd2P", "space_group": "C2/c", "property": "optical response and colour of a metal", "method": {"name": "r²SCAN", "program": "dft", "known_error": "In our tests on 21 metals, its reflectance near 633 nm missed the measured one by 4 percentage points in the median, but by 19 to 28 in copper, TiN and AuAl₂, and in an earlier test by 38 in VN."}, "notes": ["The spectrum is that of independent particles, without local fields or spin–orbit coupling. The free electrons' damping isn't calculated, but taken as 0.1 eV. The transitions between bands are smeared by 0.1 eV, and their lifetimes, which would smooth peaks and dips, are left out.", "A reflectance is a flat surface's at normal incidence, and the colour is that of its mirror reflection in daylight. They and ε are means over polarisations. The film is free-standing and has that mean ε, and the sunlight is AM1.5G. The sphere is far smaller than the wavelength, and a value for a range is a mean over photon energy.", "The lowest plasmon is taken as the first energy at which ε₁ rises through zero with an ε₂ under 2, or under 5 if that zero is sharp. The strongest peak of energy loss can lie far higher. Over 8 eV ε₁ often grazes zero, so the plasmon can be many eV wide, and another zero could have counted. Its energy hasn't been tested against measurement."], "values": {"unscreened_plasma_energy_of_free_electrons_eV": 1.75, "least_unscreened_plasma_energy_over_polarisations_eV": 1.26, "polarisation_of_plasmon_and_onset": "in the direction in which the crystal conducts best", "lowest_plasmon_eV": 11.55, "interband_onset_eV": null, "reflectance_percent": {"450 nm": 46, "550 nm": 44, "633 nm": 48, "650 nm": 48}, "permittivity_at_633_nm": {"ε1": 3.0, "ε2": 14}, "interband_ε2": {"0.5 eV": 31, "0.75 eV": 24, "1 eV": 21, "1.25 eV": 20, "1.5 eV": 19, "2 eV": 14, "3 eV": 9.8, "5 eV": 7.2}, "colour_CIELAB": {"L*": 73, "a*": 3, "b*": -1, "C*": 3}, "sunlight_absorbed_by_an_opaque_piece_percent": 52, "daylight_through_a_10_nm_film_percent": 33, "width_of_hyperbolic_range_eV": 0.0, "absorption_of_a_small_sphere_in_water_um2_per_um3": {"400 to 700 nm": 19, "700 to 1350 nm": 4.9}, "mean_interband_ε2_from_800_to_2500_nm": 22}, "structure": {"cell": {"a": 9.65, "b": 5.618, "c": 7.546, "beta": 104.36}, "sites": [["Ca", "8f", 0.1507, 0.1216, 0.1526], ["Pd", "8f", 0.1231, 0.3874, 0.486], ["P", "4e", 0, 0.6754, 0.25]], "relaxed_in": "r²SCAN", "starting_structure": "a calculated one from the Alexandria database"}, "ground_state": {"method": "r²SCAN", "program": "dft", "energy_above_hull_meV_per_atom": 105, "magnetic_order": "none"}, "notes_on_the_results": {"notes": ["The free electrons' plasma energy is 1.75 eV (2.2 at 16° from c, 1.6 at 31° from a and 1.3 along b). The plasmon is given for light polarised in the direction in which the crystal conducts best. That polarisation's ε₁ first rises through zero at 0.36 eV, but with an ε₂ of 79 that is too damped to count as a plasmon. The lowest zero that is sharp, or has little loss, is the plasmon at 11.55 eV.", "Up to 8 eV, the mean ε₂ of the transitions between bands has a local peak of 8.6 at 4.6 eV. For light polarised in the direction in which the crystal conducts best, the ε₂ of the transitions between bands is already over 1 at 0.3 eV, the lowest energy that is looked at, so no onset is given. A clear window, in which it stays under 1 just above the plasmon, is looked for only where the plasmon lies under 5 eV.", "At 633 nm, by axis, ε is −5.1 + 12i at 6° from c, 6.8 + 16i nearly perpendicular to the bc plane and 7.4 + 13i along b. Depending on the polarisation, the reflectance runs from 42 to 55%, a contrast of 14 points by the unrounded values.", "The absorption of a small sphere of it in water has no strong, clear peak between 0.5 and 5 eV, but rises to 62 μm² per μm³ by 5 eV. The sphere's plasmon needs ε₁ near −3.5 and a small ε₂.", "From 1.09 eV to 4.01 eV, ε₁ is negative for one polarisation and positive for another, and that is the widest of several such stretches. But to count as hyperbolic it has to be larger in size than ε₂ in both, and no such range is 0.05 eV wide. Within that stretch it comes nearest at 1.88 eV, where ε is −7.0 + 14i at 4° from c and 7.1 + 13i along b."]}, "run_times": {"this_property": ["r²SCAN single point with independent-particle optics (10 atoms, 300 k-points, 150-point k-mesh for the optics, 160 bands, k·p interpolation between the k-points): 4.0 min on 4 vCPUs (Intel Xeon)."]}}